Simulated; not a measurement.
{"formula": "Cs2TlVI6", "space_group": "C2/m", "property": "Bader charges", "method": {"name": "r²SCAN+U+rVV10 (U = 1 eV on V), with Bader's analysis of the density", "program": "our DFT code", "known_error": "In our tests on over 100 crystals, our DFT code's and VASP's mean charges of an element differed by 0.01 e in the median, and by about 0.3 e at most, in perchlorates, where our DFT code's match a calculation with all the electrons."}, "notes": ["A Bader charge is not an oxidation state: in a salt it's usually smaller, and in an alloy it also counts how the atoms share the space.", "Our own script averages the atoms' charges, and gives any maximum of the density on a bond between two like atoms of a non-metal or metalloid to those atoms.", "The values leave out spin–orbit coupling.", "The remaining notes are on the crystal's structure and ground state.", "In our tests on five chlorides and bromides, the gap in r²SCAN with a U was up to 1.5 eV too narrow.", "With spin–orbit coupling a gap in r²SCAN+U+rVV10 is usually too narrow, so it needn't be nearer the real one than the gap without.", "r²SCAN+U+rVV10 can choose the wrong magnetic order, or give one to a crystal that really has none.", "With a U, an order of the d orbitals can distort a crystal far more than it really does."], "caution": "The crystal's structure or ground state is in some doubt; see the notes after the results.", "structure": {"cell": {"a": 14.587, "b": 8.345, "c": 8.747, "beta": 125.03}, "sites": [["Cs", "4i", 0.2492, 0, 0.7496], ["Tl", "2a", 0, 0, 0], ["V", "2d", 0, 0.5, 0.5], ["I", "4i", 0.2727, 0, 0.2133], ["I", "8j", 0.0334, 0.2642, 0.311]], "relaxed_in": "r²SCAN+U+rVV10 (U = 1 eV on V)", "starting_structure": "a calculated one from the Alexandria database"}, "values": {"mean_charges_e": {"Cs": 0.85, "Tl": 0.59, "V": 1.45, "I": -0.62}, "mean_basin_volumes_Å3": {"Cs": 43.1, "Tl": 30.1, "V": 11.7, "I": 51.1}}, "ground_state": {"method": "r²SCAN+U+rVV10", "program": "our DFT code", "energy_above_hull_meV_per_atom": 38, "magnetic_order": "antiferromagnetic"}, "notes_on_the_results": {"notes": ["The remaining notes are on the crystal's structure and ground state.", "The crystal's relaxation began in space group Fm-3m with 10 atoms in the primitive cell, and didn't keep that symmetry.", "The ground state's band edges weren't searched for again with spin–orbit coupling, so its gap with that may be too wide."]}, "run_times": {"this_property": ["Our DFT code, r²SCAN+U+rVV10 single point with Bader charges (20 atoms, 60 k-points, spin-polarised): 3.6 min on 16 vCPUs (Intel Xeon)."]}}